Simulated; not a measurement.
{"formula": "CdOsBr6", "space_group": "C2/m", "property": "band gap", "method": {"name": "HSE06, without phonons or spin–orbit coupling", "program": "dft", "known_error": "In our one test on a magnet of a 4d or 5d metal HSE06's gap was about 2 eV wider than the measured one, and in 44 magnetic insulators of 3d metals it missed by 0.7 eV on average."}, "notes": ["Whether the gap is direct is judged in the zone of the magnetic cell, which is twice as large as the crystal's primitive cell and folds its bands.", "Spin–orbit coupling, which is left out, may change this gap.", "The remaining notes are on the crystal's structure and ground state.", "The magnetic orders were compared without spin–orbit coupling, which is strong on Os, and can change which is lowest.", "r²SCAN+rVV10 can choose the wrong magnetic order, or give one to a crystal that really has none."], "caution": "The crystal's structure or ground state is in some doubt; see the notes after the results.", "structure": {"cell": {"a": 6.686, "b": 11.091, "c": 6.605, "beta": 109.97}, "sites": [["Cd", "2a", 0, 0, 0], ["Os", "2d", 0, 0.5, 0.5], ["Br", "4i", 0.2722, 0, 0.7202], ["Br", "8j", 0.2291, 0.3409, 0.7379]], "relaxed_in": "r²SCAN+rVV10", "starting_structure": "a calculated one from the Alexandria database"}, "values": {"band_gap_eV": 1.74, "gap_type": "direct", "least_direct_gap_eV": 1.74, "band_gap_with_spin_orbit_eV": null}, "ground_state": {"method": "r²SCAN+rVV10", "program": "dft", "energy_above_hull_meV_per_atom": 47, "band_gap_eV": 0.73, "band_gap_with_spin_orbit_eV": 0.54, "magnetic_order": "antiferromagnetic"}, "notes_on_the_results": {"notes": ["HSE06 with spin–orbit coupling isn't set up here for magnets. The change that the coupling makes in r²SCAN+rVV10 would leave a gap of 1.55 eV, but what it does to this partly filled shell there needn't hold in HSE06.", "The remaining notes are on the crystal's structure and ground state.", "By the formula's charges, its Os has four 5d electrons, and in an octahedron spin–orbit coupling usually leaves such an ion with no moment (J = 0). So the real crystal may well have no moments on Os, and no order of them. In our tests K₂OsBr₆ and Ba₂YIrO₆ kept their moments even with the coupling, though both are really non-magnetic (Warzanowski et al., doi:10.1103/PhysRevB.108.125120, 2023; and Hammerath et al., arXiv:1707.06027, 2017)."]}, "run_times": {"this_property": ["HSE06 single point with band energies (16 atoms, 18 k-points, bands at 8 k-points, spin-polarised): 32 s on 16 vCPUs (Intel Xeon)."]}}